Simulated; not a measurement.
{"formula": "Cu3Sb", "space_group": "Fm-3m", "property": "orbital make-up of the electronic states", "method": {"name": "r²SCAN, with Löwdin's projections of the states", "program": "our DFT code", "known_error": "In our tests on 61 crystals, our DFT code and VASP agreed within 0.05 eV on a centre and 1 point on a share nine times in ten, but another choice of orbitals often changes a share by 10 to 60% of itself, and typically moves a centre by 0.1 eV, or by 0.3 for an early metal's d and 0.7 for a metal's p."}, "notes": ["Our DFT code projects the states on free atoms' orbitals, made orthogonal by Löwdin's method, and our own script averages over energy, so counts and shares are approximate.", "A shell's centre is the mean energy of the middle 80% of its filled states, over all its element's atoms, and its marks are the means around their 10% and 90% points. Its count includes its share of the bonds, so a formally empty shell has one too.", "Energies are from the Fermi level, and states are counted down to −12 eV, or −17 for Sb 5s and Sb 5p. A shell may have gaps between its marks, so its centre is a mean and needn't be a level. Weight in a distant band can pull a mark far out, and the centre too.", "Densities of states are of both spins, and are converged to about 5%, except beside narrow peaks and in dips. Those at the Fermi level are averaged over about 0.1 eV, so beside a steep edge they take in its tail.", "The rest of the states lies in shells that aren't named, such as most elements' outer s, or in no orbital, as between the atoms. Most metals' empty p shells aren't projected on, so their neighbours' counts and shares take in part of that weight.", "These states are calculated without spin–orbit coupling, which would split Sb 5p.", "The remaining notes are on the crystal's structure and ground state.", "A real form can lie above another if it is made at high pressure or temperature. DFT can also misrank two forms, as r²SCAN puts rutile above anatase, and hcp Co above bcc."], "caution": "The crystal's structure or ground state is in some doubt; see the notes after the results.", "values": {"filled_shells": {"Cu 3d": {"electrons_per_atom": 9.8, "centre_eV": -3.71, "lower_mark_eV": -5.0, "upper_mark_eV": -2.7}, "Sb 5s": {"electrons_per_atom": 1.7, "centre_eV": -10.63, "lower_mark_eV": -12.4, "upper_mark_eV": -3.0}, "Sb 5p": {"electrons_per_atom": 4.1, "centre_eV": -4.84, "lower_mark_eV": -7.6, "upper_mark_eV": -1.1}}, "states_at_the_fermi_level_per_eV_per_atom": 0.26, "mean_states_per_eV_per_atom_in_ranges_from_the_fermi_level": {"−1.5 to 0 eV": 0.25, "−0.3 to 0 eV": 0.22, "0 to 0.3 eV": 0.27, "0 to 1.5 eV": 0.35}, "shares_at_the_fermi_level_percent": {"Sb 5p": 30, "Cu 3d": 24, "Sb 5s": 7, "the rest": 39}, "states_at_the_fermi_level_per_eV_per_atom_of_its_element": {"Cu 3d": 0.081, "Sb 5s": 0.068, "Sb 5p": 0.31}}, "structure": {"cell": {"a": 6.169}, "sites": [["Cu", "4a", 0, 0, 0], ["Cu", "8c", 0.25, 0.25, 0.25], ["Sb", "4b", 0.5, 0.5, 0.5]], "relaxed_in": "r²SCAN", "starting_structure": "a calculated one from the Materials Project"}, "ground_state": {"method": "r²SCAN", "program": "our DFT code", "energy_above_hull_meV_per_atom": 210, "magnetic_order": "none"}, "notes_on_the_results": {"notes": ["Within 1.5 eV of the Fermi level the density of states, per eV and atom and averaged over about 0.1 eV, is highest (0.44) at +0.75 eV. It stays above half of that from −0.33 to +1.43 eV. Within 1.5 eV of the Fermi level it is lowest (0.20) at the upper end of that range.", "The remaining notes are on the crystal's structure and ground state.", "Another structure of this formula, one built by analogy with a form of Cu₃As, in space group I-43d, lies 119 meV per atom below the crystal."]}, "run_times": {"this_property": ["Our DFT code, r²SCAN single point with density of states (4 atoms, 10×10×10 k-mesh, 18×18×18 k-mesh for the density of states): 10 s on 4 vCPUs (AMD EPYC)."]}}